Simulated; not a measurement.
{"formula": "Pb3SnTe4", "space_group": "P4/mmm", "property": "Raman spectrum", "method": {"name": "harmonic modes at Γ, from force constants by displacements in r²SCAN+rVV10, and Born charges and Raman tensors by perturbation theory in r²SCAN, with Placzek's formula for a powder's areas at 532 nm and 300 K, off resonance", "program": "The DFT code, with our own scripts for the modes, their symmetries and their areas", "known_error": "In our tests on 40 insulators, half of 110 measured Raman lines were met within 1.4%, and nine in ten within 7%; none of those crystals had an imaginary mode at Γ."}, "notes": ["Strongest means of largest area. Widths aren't calculated, and a narrow line may stand taller.", "The vibrations are calculated without spin–orbit coupling, which can shift them with such heavy atoms.", "The remaining notes are on the crystal's structure and ground state.", "Without spin–orbit coupling, the gap in r²SCAN+rVV10 of a compound of Pb, Bi or Po can be far wider than the real one, as it is in PbTe and Bi₂Te₃.", "With spin–orbit coupling a gap in r²SCAN+rVV10 is usually too narrow, so it needn't be nearer the real one than the gap without."], "caution": "Some of these results are doubtful; see the notes after them.", "values": {"lines_allowed_by_symmetry": 4, "strongest_line_cm-1": null, "strongest_line_percent_of_area": null, "strongest_line_efficiency_1e-9_per_cm_per_sr": null, "total_efficiency_1e-9_per_cm_per_sr": null, "lines": [{"frequency_cm-1": 24, "symmetry": "Eg", "area_percent_of_strongest": null, "kinetic_energy_and_motion": "Pb 78%, Te 22%"}, {"frequency_cm-1": 67, "symmetry": "Eg", "area_percent_of_strongest": null, "kinetic_energy_and_motion": "Te 78%, Pb 22%"}, {"frequency_cm-1": 72, "symmetry": "A1g", "area_percent_of_strongest": null, "kinetic_energy_and_motion": "Pb 91%"}, {"frequency_cm-1": 99, "symmetry": "A1g", "area_percent_of_strongest": null, "kinetic_energy_and_motion": "Te 91%"}], "optical_modes_by_where_symmetry_allows_them": {"Raman": "2A1g + 2Eg", "infrared": "5A2u + 5Eu"}, "mean_electronic_permittivity": 28.24}, "measured": ["Measured on Sn0.25Pb0.75Te (alloy, Fm-3m): electronic permittivity 38 (film, 300 K, infrared reflectivity)."], "structure": {"cell": {"a": 4.563, "c": 12.904}, "sites": [["Pb", "1a", 0, 0, 0], ["Pb", "2h", 0.5, 0.5, 0.2508], ["Sn", "1b", 0, 0, 0.5], ["Te", "1c", 0.5, 0.5, 0], ["Te", "1d", 0.5, 0.5, 0.5], ["Te", "2g", 0, 0, 0.2534]], "relaxed_in": "r²SCAN+rVV10", "starting_structure": "a calculated one from the Materials Project"}, "ground_state": {"method": "r²SCAN+rVV10", "program": "dft", "energy_above_hull_meV_per_atom": 5, "magnetic_order": "none"}, "notes_on_the_results": {"notes": ["In r²SCAN+rVV10 the least direct gap is only 0.51 eV, under our limit of 0.7 eV, below which a response of third order depends strongly on the gap, and may not be converged. So the lines' areas are unsettled, and nothing that rests on them counts as a value.", "Its lines under 50 cm⁻¹ aren't counted among the strongest, in the shares or in the efficiencies. They lie close to the laser's own line, and their areas go nearly as the inverse square of an unsure frequency. As calculated, and in percent of the strongest line above 50 cm⁻¹, the area is 5 at 24 cm⁻¹.", "By the unsettled areas, the line of largest area above 50 cm⁻¹, at 99 cm⁻¹ and of symmetry A1g, has an efficiency of 20727 × 10⁻⁹ per cm and steradian, and 72% of the area of all the lines above 50 cm⁻¹. Together, they have 28895 × 10⁻⁹ per cm and steradian.", "With a least direct gap of only 0.51 eV in r²SCAN+rVV10, the Raman strengths are rough, and in our test a gap of 1.2 eV gave ZnO the wrong strongest line. They grow fast as a gap narrows, so any error in the gap shows in them, and a laser of 2.33 eV that is near the real gap, or above it, gives other strengths, by resonance.", "An imaginary frequency means that in r²SCAN+rVV10 the crystal would distort along that vibration. Moving the atoms along the vibration at 40i cm⁻¹ would lower the space group to Amm2 or Pmm2, or further, depending on how its components are combined.", "An imaginary mode, Eu at 40i cm⁻¹, isn't Raman-active, and so isn't among the lines.", "Its harmonic spectrum, by frozen waves, has a mode of 37i cm⁻¹ at Γ, so the crystal may distort at 0 K, and all of this is for the undistorted structure."]}, "run_times": {"this_property": ["r²SCAN+rVV10 finite-difference Γ-point phonons with their ground state (8 atoms, 128 k-points): 39 s on 16 vCPUs (AMD EPYC).", "r²SCAN DFPT permittivity and Born charges with their ground state (8 atoms, 128 k-points, 1,024-point k-mesh for the density and further k-points of its own for the field's response): 58 s on 16 vCPUs (AMD EPYC).", "r²SCAN DFPT Raman tensors and χ⁽²⁾ with their ground state (8 atoms, 50 k-points, 1,372-point k-mesh for the density and further k-points of its own for the field's response): 19 min on 16 vCPUs (AMD EPYC).", "Together these used 5.4 vCPU-hours."]}}